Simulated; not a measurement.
{"formula": "SrNi2P4", "space_group": "Fddd", "property": "plasma frequency and Fermi velocity", "method": {"name": "r²SCAN", "program": "The DFT code and BoltzTraP2 26.3.1", "known_error": "In our tests on 28 metals, its plasma frequencies missed the measured ones by 13% in the median and were mostly too high, most of all in the magnets Fe and FeSn, at 1.7 and 2.6 times the measured."}, "notes": ["BoltzTraP2 interpolated the bands from 408 irreducible k-points. The sums over the Fermi surface are at 300 K, without spin–orbit coupling. The plasma frequency is Drude's, unscreened. All electrons are taken to have one mean free path λ, which isn't calculated. Correlations that make electrons heavier are left out."], "structure": {"origin_choice": 2, "cell": {"a": 5.188, "b": 9.525, "c": 18.898}, "sites": [["Sr", "8a", 0.125, 0.125, 0.125], ["Ni", "16g", 0.125, 0.125, 0.505], ["P", "32h", 0.0646, 0.3176, 0.5681]], "relaxed_in": "r²SCAN", "starting_structure": "a calculated one from the Materials Project"}, "values": {"plasma_frequency_eV": 2.88, "rms_fermi_velocity_1e5_m_per_s": 3.99, "resistivity_times_mean_free_path_1e-16_ohm_m2": 24.8, "lowest_plasma_frequency_eV": 2.49, "highest_plasma_frequency_eV": 3.31, "resistivity_times_mean_free_path_along_best_axis_1e-16_ohm_m2": 18.2, "resistivity_times_mean_free_path_along_worst_axis_1e-16_ohm_m2": 33.0}, "ground_state": {"method": "r²SCAN", "program": "dft", "energy_above_hull_meV_per_atom": 0, "magnetic_order": "none"}, "notes_on_the_results": {"notes": ["The plasma frequency is 3.31 eV along b, 2.78 along a and 2.49 along c, with a root mean square of 2.88.", "The resistivity times λ is 18.2 × 10⁻¹⁶ Ω m² along b, 28.0 along a and 33.0 along c, with a harmonic mean of 24.8."]}, "run_times": {"this_property": ["r²SCAN single point with band energies, 5 runs (14 atoms, 240 k-points): from 6 s (bands at 65 k-points) to 39 s (bands at 408 k-points) on 16 vCPUs (AMD EPYC), summing to 87 s.", "BoltzTraP2, band interpolation and Boltzmann transport, 3 runs (14 atoms, 6 bands): from 2 s (176 irreducible k-points) to 3 s (408 irreducible k-points) on 4 vCPUs (Intel Xeon), summing to 8 s.", "Together these used 24 vCPU-minutes."]}}